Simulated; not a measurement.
{"formula": "KInSiF6", "space_group": "P312", "property": "orbital make-up of the electronic states", "method": {"name": "r²SCAN, with Löwdin's projections of the states", "program": "our DFT code", "known_error": "In our tests on 61 crystals, our DFT code and VASP agreed within 0.05 eV on a centre and 1 point on a share nine times in ten, but another choice of orbitals often changes a share by 10 to 60% of itself, and typically moves a centre by 0.1 eV, or by 0.3 for an early metal's d and 0.7 for a metal's p."}, "notes": ["Our DFT code projects the states on free atoms' orbitals, made orthogonal by Löwdin's method, and our own script averages over energy, so counts and shares are approximate.", "A shell's centre is the mean energy of the middle 80% of its filled states, over all its element's atoms, and its marks are the means around their 10% and 90% points. Its count includes its share of the bonds, so a formally empty shell has one too.", "What a shell has below the lowest energy that is counted, as in the 2s bands of N, O and F, is left out, so its count can be short.", "Energies are from the valence-band top, and states are counted down to −12 eV, or −17 for K 3p and In 5s. A shell may have gaps between its marks, so its centre is a mean and needn't be a level. Weight in a distant band can pull a mark far out, and the centre too.", "The shares of the highest filled and the lowest empty state are means over any states that are degenerate with them. Those within 0.3 eV can differ, since a flatter band nearby can outweigh that state.", "The rest of the states lies in shells that aren't named, such as most elements' outer s, or in no orbital, as between the atoms. Most metals' empty p shells aren't projected on, so their neighbours' counts and shares take in part of that weight.", "These states are calculated without spin–orbit coupling, which would split In 5p.", "The remaining notes are on the crystal's structure and ground state.", "The gap of a halide in r²SCAN is typically 25 to 35% too narrow, by our tests."], "structure": {"cell": {"a": 6.036, "c": 4.988}, "sites": [["K", "1a", 0, 0, 0], ["In", "1d", "1/3", "2/3", 0.5], ["Si", "1e", "2/3", "1/3", 0], ["F", "6l", 0.4367, 0.1017, 0.8042]], "relaxed_in": "r²SCAN", "starting_structure": "a calculated one from the Alexandria database"}, "values": {"filled_shells": {"K 3p": {"electrons_per_atom": 6.0, "centre_eV": -11.16, "lower_mark_eV": -11.2, "upper_mark_eV": -11.1}, "In 5s": {"electrons_per_atom": 1.9, "centre_eV": -0.66, "lower_mark_eV": -4.1, "upper_mark_eV": -0.1}, "In 5p": {"electrons_per_atom": 0.3, "centre_eV": -4.02, "lower_mark_eV": -6.6, "upper_mark_eV": -2.7}, "Si 3p": {"electrons_per_atom": 0.6, "centre_eV": -5.7, "lower_mark_eV": -5.8, "upper_mark_eV": -4.5}, "F 2p": {"electrons_per_atom": 5.7, "centre_eV": -3.55, "lower_mark_eV": -6.0, "upper_mark_eV": -2.0}}, "shares_within_0.3_eV_of_the_valence_band_top_percent": {"In 5s": 75, "F 2p": 21, "Si 3p": 1, "the rest": 3}, "shares_within_0.3_eV_of_the_conduction_band_bottom_percent": {"In 5p": 81, "F 2p": 4, "the rest": 14}, "shares_of_the_highest_filled_state_percent": {"In 5s": 74, "F 2p": 24, "the rest": 1}, "shares_of_the_lowest_empty_state_percent": {"In 5p": 80, "F 2p": 3, "the rest": 17}}, "ground_state": {"method": "r²SCAN", "program": "our DFT code", "energy_above_hull_meV_per_atom": 72, "magnetic_order": "none"}, "notes_on_the_results": {"notes": ["The highest energy at which K 3p holds most of the states is −11.08 eV, and the next band begins 3.15 eV above that."]}, "run_times": {"this_property": ["Our DFT code, r²SCAN single point with density of states (9 atoms, 5×5×5 k-mesh, 11×11×11 k-mesh for the density of states): 17 s on 16 vCPUs (Intel Xeon)."]}}